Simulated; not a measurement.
{"fragment": "SiH3", "formula": "SiH3", "covered_by": "Cl*, 4 in the cell, or 4.0 a nm²", "face": "Rh(111)", "about": "Part of a network of reactions for the thermal atomic layer deposition of Rh on itself. The slab was cut from the crystal at rev-vdW-DF2's lattice (a = 3.811 Å), and is 6.6 Å thick, with its lowest 50% of atoms held. In rev-vdW-DF2's tests of this slab with Cl, CO and an adatom, a finer k-mesh than the energies' moved an energy of adsorption by up to 0.01 eV (0.6%), a wider cell (where the site was the same) by 0.04 eV (2.1%), and more held layers by 0.06 eV (3.0%), where the percentages are of those energies' mean size. The clean slab has no moment in rev-vdW-DF2, but r²SCAN+rVV10 has a magnetic state that is 3 meV an atom lower, which isn't used.", "method": "Plane-wave PAW DFT in our DFT code. rev-vdW-DF2 made the structures and vibrations, from starts that learned potentials proposed, and r²SCAN+rVV10, optB88-vdW and RPBE are single points on those structures. optB88-vdW is close kin to rev-vdW-DF2, so their agreement shows little. RPBE has no dispersion, so it binds large fragments too weakly, to the slab and to each other. A star marks what is adsorbed. Energies are electronic, with no zero-point energy unless they say so. PET-MAD ran with D3 dispersion. The slab is Rh64, with its lowest 32 atoms held, in a cell of 1.01 nm² by 22.5 Å, with a dipole correction. Its k-mesh is 2×2 shifted for structures and 3×3 shifted for energies, which are extrapolated from a Gaussian smearing of 0.2 eV. Each energy had a search for lower electronic states. rev-vdW-DF2's also tested for a magnet, and the other methods have spin only where it found one. In a bond or a structure the slab's atoms are marked (s) and the layer's (l), and z is from the slab's highest atom under the layer alone. Atoms count as bonded within 1.22 times the sum of their covalent radii plus 0.1 Å, and hollows of different stacking aren't told apart. Wavenumbers are with the slab held still, so by the reduced mass the stretch of a bond to one of its atoms is too low, by up to about half where that atom is much the lighter. The layer is held still too, so the stretch of a heavy atom's bond to one of its light atoms can be several times too low. The layer's copies are spectators, and whatever the equation names is added to them. Every structure has that same count, which stay whole on the slab but are arranged anew, and its energy is taken against the layer alone, as its own search arranged it, which needn't be the lowest way. What is added can squeeze the spectators into the rest of a small cell, which can cost more than on a wide face at this coverage. Only a metal atom that is added, bare or in a complex, may bond to spectators, and not if one of its ligands is their like. Any other bond to one counts as another species, and so as another step. Whether such a layer would form, or last at a process's temperature, isn't tested here.", "the_layer_alone_in_rev-vdW-DF2": {"copies_by_their_bonds": {"Cl to 3 Rh": 4}}, "known_errors": ["Against 9 binding energies of H, O and small molecules on Ru, Rh and Ir, derived from measurements, the mean absolute error was 0.33 eV (29% of the mean size) in rev-vdW-DF2, 0.49 (43%) in r²SCAN+rVV10, 0.33 (29%) in optB88-vdW and 0.29 (25%) in RPBE. In rev-vdW-DF2, all of them were too strong. RPBE's error is mostly that of NH₃ and two alkanes, which it binds too weakly or not at all. In rev-vdW-DF2, 7 differences between them of over 0.2 eV (0.61 on average) were 25% off, and 100% had the right sign. So rev-vdW-DF2 missed our pass mark (0.2 eV and 25%, with differences under 50% off and 85% right in sign). Trends between faces are barely tested. No measured case had a halogen, a precursor or a large ligand, or was on Mo or a compound.", "That check is of clean faces. Among spectators only two values were checked, water's binding among O on Ru and CO's barrier to burning among O on Rh (with 0.44 of a layer, against the measured 0.5), and the mean absolute error was 0.18 eV (20% of the mean size) in rev-vdW-DF2, 0.33 (37%) in r²SCAN+rVV10, 0.18 (21%) in optB88-vdW and 0.27 (30%) in RPBE. These are too few for a pass.", "A lower arrangement may exist. A fragment that is no step's reactant has seldom had such a start.", "Of 161 random states and tops on covered faces, a search twice as long from another seed found one lower by over 0.1 eV for 29 (18%), by 1.12 eV at most, and only a higher one for 25. It found one for 1 of the 2 that had none.", "In 14 random cases with no spin in the narrower cells, VASP's r²SCAN+rVV10 gave the saddles' heights over their two ends within 0.008 eV of this program's on average (1.0% of their mean size), and 0.04 eV at worst."], "search": "The learned potential PET-MAD relaxed 72 starts, and then 32 changes to the lowest. Some were set aside, as it broke up (25 starts); it bonded to a spectator (4 starts). Another learned potential relaxed the lowest again. DFT relaxed 4 of the proposed structures.", "reaction": "SiH4(g) → SiH3* + 0.5 H2(g)", "its_energy_eV": {"covered": {"rev-vdW-DF2": -1.94, "r²SCAN+rVV10": -2.31, "optB88-vdW": -1.73, "RPBE": -1.12, "range": "1.19 eV, 67% of their mean size (0.58 eV without RPBE)", "signs": "agree"}}, "in_rev-vdW-DF2": {"bonded": "Si to 3 Rh; H to 1 Rh (×2)", "bonds_to_the_slab_Å": {"Si1–Rh(s)": [2.29, 2.29, 2.3], "H2–Rh(s)": [1.63], "H4–Rh(s)": [1.63]}, "own_bonds_Å": {"Si1–H2": 1.9, "Si1–H3": 1.49, "Si1–H4": 1.88}, "bader_charge_e": 0.85, "bader_charges_e": {"Si1": 1.82, "H2": -0.18, "H3": -0.61, "H4": -0.19}, "work_function_eV": {"the_layer_alone": 5.21, "with_it": 5.0}, "wavenumbers_cm-1": "221 238 292 359 424 471 501 653 710 1814 1820 2154", "to_the_nearest_spectators_Å": ["H4–Cl(l) 2.91", "H2–Cl(l) 2.98", "H2–Cl(l) 3.08"], "structure_Å": "Si1 0.00 0.00 1.71; H2 0.03 1.90 1.65; H3 -0.12 -0.05 3.19; H4 1.69 -0.82 1.68; Rh(s) -1.40 -0.84 0.09; Rh(s) 1.38 -0.85 0.09; Rh(s) -0.03 1.58 0.06; Cl(l) 4.08 -2.47 1.92; Cl(l) 2.74 3.13 1.87; Cl(l) -2.80 3.11 1.86"}, "notes": ["On the clean face it relaxed to 3 H* + Si*."], "doubts": ["Some of these results are doubtful; see the notes after them."], "notes_on_the_results": {"doubts": ["In rev-vdW-DF2 2 of 4 starts of SiH3* didn't stay as they were. The lowest of those became SiH2* + H*, 0.18 eV below the given state, which may be short-lived."]}, "run_times": ["a search for a fragment's layers with the learned potential PET-MAD (80 atoms): 1,320 s on 16 vCPUs (AMD EPYC).", "anneals by molecular dynamics, and relaxations with a learned potential, and not DFT (68 atoms): 90 s on one shared H100.", "relaxations with a learned potential, and not DFT, 2 runs (68 to 72 atoms): 1 s each on one shared H100.", "rev-vdW-DF2 relaxation of a slab in our DFT code, 8 runs (68 to 72 atoms): 31 to 245 s each on 16 vCPUs (AMD EPYC, Intel Xeon).", "rev-vdW-DF2 single point on a slab in our DFT code, with a search for lower electronic states, 3 runs (68 to 72 atoms): 21 to 275 s each on 16 vCPUs (AMD EPYC).", "a search for a fragment's poses with the learned potential PET-MAD (68 atoms): 138 s on 16 vCPUs (AMD EPYC).", "a search for a fragment's poses among spectators with the learned potential PET-MAD (72 atoms): 222 s on 16 vCPUs (AMD EPYC).", "r²SCAN+rVV10 single point on a slab in our DFT code, with a search for lower electronic states, 2 runs (68 to 72 atoms): 103 to 137 s each on 16 vCPUs (AMD EPYC).", "optB88-vdW single point on a slab in our DFT code, with a search for lower electronic states, 2 runs (68 to 72 atoms): 36 to 49 s each on 16 vCPUs (AMD EPYC).", "RPBE single point on a slab in our DFT code, with a search for lower electronic states, 2 runs (68 to 72 atoms): 30 to 44 s each on 16 vCPUs (AMD EPYC).", "rev-vdW-DF2 force constants of an adsorbate by finite differences in our DFT code (72 atoms): 653 s on 16 vCPUs (Intel Xeon)."]}